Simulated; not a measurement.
{"formula": "Mg2HfAu3", "space_group": "P4/mmm", "property": "electric field gradients and quadrupole couplings", "method": {"name": "r²SCAN", "program": "dft", "known_error": "These runs use the DFT code's usual PAW data, as the ground state did."}, "notes": ["The gradients are for atoms at rest. Vzz is the tensor's principal value of largest size. A coupling is the size of eQVzz/h, for the isotope's tabulated quadrupole moment Q (Stone, IAEA, INDC(NDS)-0833, 2021). A site's number counts its element's sites in the structure's order.", "Spin–orbit coupling is left out, which can move the gradients at and beside Hf and Au. In our tests it moved some heavy elements' by next to nothing, and Bi's in Bi₂Se₃ by over half.", "The gradients are those of the magnetic state, whose order, uneven filling of the orbitals or slight distortion can give a site a gradient or an asymmetry that the structure's symmetry forbids. Where it makes a site's atoms differ, the largest is given. An NQR line leaves out the hyperfine field of that order, which would split it.", "The remaining notes are on the crystal's structure and ground state.", "r²SCAN can give a metal moments that are too large, or that the real one lacks, and can choose the wrong order."], "caution": "Some of these results are doubtful; see the notes after them.", "values": {"sites": {"Mg": {"Vzz_1e21_V_per_m2": 0.05, "asymmetry": 0.0, "isotope": "25Mg", "quadrupole_coupling_size_MHz": 0.247, "highest_NQR_line_MHz": 0.074}, "Hf": {"Vzz_1e21_V_per_m2": 5.61, "asymmetry": 0.0, "isotope": "177Hf", "quadrupole_coupling_size_MHz": 457, "highest_NQR_line_MHz": 97.9}, "Au1": {"Vzz_1e21_V_per_m2": -3.16, "asymmetry": 0.0, "Vzz_axis": "along c", "isotope": "197Au", "quadrupole_coupling_size_MHz": 41.8, "highest_NQR_line_MHz": 20.9}, "Au2": {"Vzz_1e21_V_per_m2": -2.03, "asymmetry": 0.0, "Vzz_axis": "along c", "isotope": "197Au", "quadrupole_coupling_size_MHz": 26.9, "highest_NQR_line_MHz": 13.4}}}, "structure": {"cell": {"a": 3.226, "c": 10.453}, "sites": [["Mg", "2g", 0, 0, 0.3397], ["Hf", "1a", 0, 0, 0], ["Au", "1d", 0.5, 0.5, 0.5], ["Au", "2h", 0.5, 0.5, 0.1748]], "relaxed_in": "r²SCAN", "starting_structure": "a calculated one from the Alexandria database"}, "ground_state": {"method": "r²SCAN", "program": "dft", "energy_above_hull_meV_per_atom": 35, "magnetic_order": "antiferromagnetic", "kind_of_order_is_decided_in_this_method": false}, "notes_on_the_results": {"notes": ["At Au1, a coarser mesh of k-points changes the gradient by 17%.", "At Au2, a coarser mesh of k-points changes the gradient by 13%.", "The gradient at Au1 and Au2 is less sure than the known error says. Those of linear gold(I) were 11 to 38% too small, and those of square-planar gold(III) up to 1.9 mm/s off, most of all where the measured one is near zero.", "At Mg and Hf, a coarser mesh of k-points may change the gradient by up to a quarter, or by 0.04 × 10²¹ V/m² where it is small.", "The remaining notes are on the crystal's structure and ground state.", "The magnetic order is undecided, since the lowest states are too close to rank with confidence."]}, "run_times": {"this_property": ["r²SCAN single point with electric field gradients (12 atoms, 900 k-points, spin-polarised): 59 s on 16 vCPUs (Intel Xeon).", "r²SCAN single point with electric field gradients on a coarser k-mesh as a check (12 atoms, 484 k-points, spin-polarised): 1.7 min on 4 vCPUs (Intel Xeon).", "Together these used 23 vCPU-minutes."]}}